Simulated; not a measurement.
{"fragment": "chd", "formula": "C6H8", "abbreviations": {"chd": "1,3-cyclohexadiene, C6H8"}, "face": "TiN(100)", "about": "Part of a network of reactions for the thermal atomic layer deposition of TiN on itself. The slab was cut from the crystal at rev-vdW-DF2's lattice (a = 4.230 Å), and is 6.4 Å thick, with its lowest 50% of atoms held and N and Ti outermost. In rev-vdW-DF2 it had the lowest surface energy of 6 endings with the film's own formula, of 6 low-index faces that aren't polar, each in its smallest cell. In rev-vdW-DF2's tests of this slab with Cl, CO and an adatom, a finer k-mesh than the energies' moved an energy of adsorption by up to 0.03 eV (1.4%), a wider cell (where the site was the same) by 0.010 eV (0.5%), and more held layers by 0.12 eV (6.2%), where the percentages are of those energies' mean size. Its low work function can bring the program's warning of density in the vacuum, but 7.5 Å more vacuum moved the energies of NH₃, NH₂ and Br by under 0.001 eV (0.1% of their binding). Vibrations are taken on a rigid slab, so by the reduced mass the stretch of a bond to one of its N, other than H's, can be a quarter or more too low.", "method": "Plane-wave PAW DFT. rev-vdW-DF2 made the structures and vibrations, from starts that learned potentials proposed, and r²SCAN+rVV10, optB88-vdW and RPBE are single points on those structures. optB88-vdW is close kin to rev-vdW-DF2, so their agreement shows little, and RPBE has no dispersion, so it binds large fragments too weakly. A star marks what is adsorbed. Each fragment is alone in its cell on a clean face, where a film that grows is crowded and rough. Energies are electronic, with no zero-point energy unless they say so. The slab is Ti48N48, with its lowest 48 atoms held, in a cell of 1.07 nm² by 25 Å, with a dipole correction. Its k-mesh is 2×2 shifted for structures and 3×3 for energies, which are extrapolated from a Gaussian smearing of 0.2 eV. Each energy had a search for lower electronic states. rev-vdW-DF2's also tested for a magnet, and the other methods have spin only where it found one. Free molecules and solids were relaxed in rev-vdW-DF2 too, in cells and meshes of their own, and each method has one cutoff for them and the slab. Atoms count as bonded within 1.22 times the sum of their covalent radii plus 0.1 Å, and hollows of different stacking aren't told apart. Wavenumbers are with the slab held still, so by the reduced mass the stretch of a bond to one of its atoms is too low, by up to about half where that atom is much the lighter.", "search": "The learned potential PET-MAD relaxed 112 starts, which were made by docking it at random sites. It then tried 96 changes to the lowest. Another learned potential relaxed 144 more starts. DFT relaxed 4 of the proposed structures.", "known_errors": ["Against 9 binding energies of H, O and small molecules on Ru, Rh and Ir, derived from measurements, the mean absolute error was 0.33 eV (29% of the mean size) in rev-vdW-DF2, 0.49 (43%) in r²SCAN+rVV10, 0.33 (29%) in optB88-vdW and 0.29 (25%) in RPBE. In rev-vdW-DF2, all of them were too strong. RPBE's error is mostly that of NH₃ and two alkanes, which it binds too weakly or not at all. In rev-vdW-DF2, 7 differences between them of over 0.2 eV (0.61 on average) were 25% off, and 100% had the right sign. So rev-vdW-DF2 missed our pass mark (0.2 eV and 25%, with differences under 50% off and 85% right in sign). Trends between faces are barely tested. No measured case had a halogen, a precursor or a large ligand, or was on Mo or a compound.", "A random 75 early fragments were searched again, about three times as hard and from another seed. In rev-vdW-DF2 that found a state over 0.1 eV lower (3% of a mean formation energy) in 6 of them, by at most 0.8 eV. The larger ones among them had had about 50 to 65 starts on PET-MAD, where later ones have 112."], "first_starts_that_became_something_else_on_PET-MAD": {"[CH]1[CH2][CH2][CH]2[CH][CH]12*": 2, "CHCHCH2CH2CHCH*": 1}, "adsorption_energy_eV": {"reaction": "chd(g) → chd*", "rev-vdW-DF2": -0.79, "r²SCAN+rVV10": -0.99, "optB88-vdW": -0.93, "RPBE": 0.51, "range": "1.50 eV, 186% of their mean size (0.20 eV without RPBE)", "signs": "differ, but only by RPBE's"}, "formation_energy_eV": {"reaction": "6 CH4(g) → chd* + 8 H2(g)", "rev-vdW-DF2": 5.76, "r²SCAN+rVV10": 6.41, "optB88-vdW": 5.58, "RPBE": 7.77, "range": "2.19 eV, 34% of their mean size (0.83 eV without RPBE)", "signs": "agree"}, "desorption": {"about": "Whole, by detailed balance with an ideal gas, assuming that every collision sticks with no barrier, on 15 sites a nm². It may react sooner. The adsorbate's atoms vibrate harmonically on a rigid slab, with imaginary modes and those under 50 cm⁻¹ raised to that, which understates the entropy of what is loosely bound.", "°C": [200, 300, 400], "rev-vdW-DF2_zero_point_change_on_adsorbing_eV": 0.01, "free_energy_of_adsorption_at_10_Pa_eV": {"rev-vdW-DF2": [0.47, 0.72, 0.97], "r²SCAN+rVV10": [0.28, 0.53, 0.78], "optB88-vdW": [0.34, 0.59, 0.84]}, "log10_rate_constant_per_s": {"rev-vdW-DF2": [8.9, 10.3, 11.2], "r²SCAN+rVV10": [6.9, 8.6, 9.7], "optB88-vdW": [7.5, 9.1, 10.2], "range": [2.0, 1.7, 1.5]}, "unbound_at_this_structure_or_too_weakly_bound_for_a_rate_in": ["RPBE"]}, "in_rev-vdW-DF2": {"bonded": "no bond to the slab", "bonds_to_the_slab_Å": "none, and the nearest contact is 2.46 Å", "own_bonds_Å": {"C1–C3": 1.46, "C3–C5": 1.36, "C5–C7": 1.5, "C7–C10": 1.55, "C1–C13": 1.36, "C10–C13": 1.5}, "bader_charge_e": -0.17, "bader_charges_e": {"C1": -0.07, "C3": -0.08, "C5": -0.08, "C7": 0.05, "C10": 0.06, "C13": -0.08}, "work_function_eV": {"clean": 3.17, "with_it": 2.82}, "largest_move_of_a_slab_atom_Å": 0.07, "wavenumbers_cm-1": "56 70 76 107 159 168 178 308 488 519 558 643 729 774 809 886 904 914 942 950 961 1059 1135 1156 1164 1205 1285 1309 1347 1392 1410 1426 1546 1608 2827 2831 2902 2922 3061 3066 3077 3084", "poses_and_their_eV_above_it_on_the_structures_mesh": [["no bond to the slab", 0.0], ["no bond to the slab", 0.06]], "structure_Å": "C1 0.00 0.00 2.54; H2 -0.96 -0.52 2.49; C3 1.23 -0.79 2.55; H4 1.15 -1.88 2.49; C5 2.44 -0.21 2.69; H6 3.35 -0.82 2.73; C7 2.61 1.26 2.97; H8 3.35 1.71 2.28; H9 3.10 1.34 3.96; C10 1.30 2.10 2.97; H11 1.18 2.59 3.95; H12 1.41 2.96 2.27; C13 0.03 1.35 2.68; H14 -0.90 1.92 2.72"}, "run_times": ["a search for a fragment's poses with the learned potential PET-MAD (110 atoms): 586 s on 16 vCPUs (Intel Xeon).", "relaxations with a learned potential, and not DFT (110 atoms): 27 s on one shared H100.", "rev-vdW-DF2 relaxation of a slab, 5 runs (96 to 110 atoms): 72 to 306 s each on 16 vCPUs (AMD EPYC, Intel Xeon).", "rev-vdW-DF2 single point on a slab, with a search for lower electronic states, 3 runs (96 to 110 atoms): 53 to 536 s each on 16 vCPUs (AMD EPYC, Intel Xeon).", "r²SCAN+rVV10 single point on a slab, with a search for lower electronic states, 2 runs (96 to 110 atoms): 141 to 359 s each on 16 vCPUs (AMD EPYC, Intel Xeon).", "optB88-vdW single point on a slab, with a search for lower electronic states, 2 runs (96 to 110 atoms): 53 to 125 s each on 16 vCPUs (AMD EPYC, Intel Xeon).", "RPBE single point on a slab, with a search for lower electronic states, 2 runs (96 to 110 atoms): 125 to 131 s each on 16 vCPUs (Intel Xeon).", "rev-vdW-DF2 force constants of an adsorbate by finite differences in the DFT code, 3 runs (110 atoms): 454 to 938 s each on 16 vCPUs (AMD EPYC, Intel Xeon)."]}